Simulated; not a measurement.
{"fragment": "EtCp", "formula": "C7H9", "abbreviations": {"EtCp": "ethylcyclopentadienyl, C7H9"}, "face": "NiSi(111)", "about": "Part of a network of reactions for the thermal atomic layer deposition of NiSi on itself. The slab was cut from the crystal at rev-vdW-DF2's lattice (a = 5.156, b = 3.364, c = 5.600 Å), and is 8.2 Å thick, with its lowest 57% of atoms held and Ni and Si outermost. In rev-vdW-DF2 it had the lowest surface energy, by only 1 to 3%, of 39 endings of 9 low-index faces that aren't polar, each in its smallest cell, at chemical potentials midway between those of the film's equilibria with its two neighbouring solids. In rev-vdW-DF2's tests of this slab with Cl, CO and an adatom, a finer k-mesh than the energies' moved an energy of adsorption by up to 0.01 eV (0.8%), a wider cell (where the site was the same) by 0.009 eV (0.7%), and more held layers by 0.03 eV (2.3%), where the percentages are of those energies' mean size.", "method": "Plane-wave PAW DFT. rev-vdW-DF2 made the structures and vibrations, from starts that learned potentials proposed, and r²SCAN+rVV10, optB88-vdW and RPBE are single points on those structures. optB88-vdW is close kin to rev-vdW-DF2, so their agreement shows little, and RPBE has no dispersion, so it binds large fragments too weakly. A star marks what is adsorbed. Each fragment is alone in its cell on a clean face, where a film that grows is crowded and rough. Energies are electronic, with no zero-point energy unless they say so. The slab is Ni42Si48, with its lowest 51 atoms held, in a cell of 1.16 nm² by 25 Å, with a dipole correction. Its k-mesh is 2×2 shifted for structures and 3×3 shifted for energies, which are extrapolated from a Gaussian smearing of 0.2 eV. Each energy had a search for lower electronic states. rev-vdW-DF2's also tested for a magnet, and the other methods have spin only where it found one. Free molecules and solids were relaxed in rev-vdW-DF2 too, in cells and meshes of their own, and each method has one cutoff for them and the slab. Atoms count as bonded within 1.22 times the sum of their covalent radii plus 0.1 Å, and hollows of different stacking aren't told apart. Wavenumbers are with the slab held still, so by the reduced mass the stretch of a bond to one of its atoms is too low, by up to about half where that atom is much the lighter.", "search": "The learned potential PET-MAD relaxed 112 starts, which were made by docking it at random sites. It then tried 96 changes to the lowest. Another learned potential relaxed 144 more starts. DFT relaxed 5 of the proposed structures.", "known_errors": ["Against 9 binding energies of H, O and small molecules on Ru, Rh and Ir, derived from measurements, the mean absolute error was 0.33 eV (29% of the mean size) in rev-vdW-DF2, 0.49 (43%) in r²SCAN+rVV10, 0.33 (29%) in optB88-vdW and 0.29 (25%) in RPBE. In rev-vdW-DF2, all of them were too strong. RPBE's error is mostly that of NH₃ and two alkanes, which it binds too weakly or not at all. In rev-vdW-DF2, 7 differences between them of over 0.2 eV (0.61 on average) were 25% off, and 100% had the right sign. So rev-vdW-DF2 missed our pass mark (0.2 eV and 25%, with differences under 50% off and 85% right in sign). Trends between faces are barely tested. No measured case had a halogen, a precursor or a large ligand, or was on Mo or a compound.", "A random 75 early fragments were searched again, about three times as hard and from another seed. In rev-vdW-DF2 that found a state over 0.1 eV lower (3% of a mean formation energy) in 6 of them, by at most 0.8 eV. The larger ones among them had had about 50 to 65 starts on PET-MAD, where later ones have 112."], "formation_energy_eV": {"reaction": "7 CH4(g) → (EtCp)* + 9.5 H2(g)", "rev-vdW-DF2": 5.17, "r²SCAN+rVV10": 5.8, "optB88-vdW": 5.16, "RPBE": 7.43, "range": "2.27 eV, 39% of their mean size (0.64 eV without RPBE)", "signs": "agree"}, "in_rev-vdW-DF2": {"bonded": "C to 1 Si (×3)", "bonds_to_the_slab_Å": {"C9–Si(s)": [1.92], "C11–Si(s)": [1.96], "C13–Si(s)": [1.93]}, "own_bonds_Å": {"C1–C5": 1.52, "C5–C8": 1.5, "C8–C9": 1.51, "C9–C11": 1.55, "C11–C13": 1.55, "C8–C15": 1.37, "C13–C15": 1.51}, "bader_charge_e": -1.7, "bader_charges_e": {"C1": 0.03, "C5": 0.05, "C8": -0.06, "C9": -0.6, "C11": -0.56, "C13": -0.59, "C15": -0.1}, "work_function_eV": {"clean": 4.92, "with_it": 4.15}, "largest_move_of_a_slab_atom_Å": 0.41, "poses_and_their_eV_above_it_on_the_structures_mesh": [["C to 1 Si (×3)", 0.0], ["C to 1 Si (×3)", 0.04], ["C to 1 Si (×3)", 0.06], ["C to 1 Si (×3)", 0.08], ["C to 1 Ni (×2); C to 1 Si (×3)", 0.75]], "structure_Å": "C1 0.00 0.00 3.21; H2 -0.48 -0.74 3.87; H3 0.91 0.36 3.71; H4 0.30 -0.51 2.28; C5 -0.94 1.16 2.90; H6 -0.41 1.93 2.29; H7 -1.20 1.70 3.84; C8 -2.23 0.81 2.24; C9 -3.15 1.88 1.71; H10 -3.19 2.79 2.32; C11 -4.53 1.17 1.53; H12 -5.20 1.43 2.37; C13 -4.19 -0.34 1.52; H14 -4.93 -0.97 2.04; C15 -2.79 -0.43 2.07; H16 -2.33 -1.37 2.38; Si(s) -2.40 2.17 -0.03; Si(s) -5.48 1.54 -0.15; Si(s) -3.85 -0.91 -0.29"}, "run_times": ["a search for a fragment's poses with the learned potential PET-MAD (106 atoms): 1,020 s on 16 vCPUs (AMD EPYC).", "relaxations with a learned potential, and not DFT (106 atoms): 27 s on one shared H100.", "rev-vdW-DF2 relaxation of a slab, 6 runs (90 to 106 atoms): 40 to 329 s each on 16 vCPUs (AMD EPYC, Intel Xeon).", "rev-vdW-DF2 single point on a slab, with a search for lower electronic states, 3 runs (90 to 106 atoms): 27 to 459 s each on 16 vCPUs (AMD EPYC).", "r²SCAN+rVV10 single point on a slab, with a search for lower electronic states, 2 runs (90 to 106 atoms): 126 to 269 s each on 16 vCPUs (AMD EPYC).", "optB88-vdW single point on a slab, with a search for lower electronic states, 2 runs (90 to 106 atoms): 44 to 75 s each on 16 vCPUs (AMD EPYC).", "RPBE single point on a slab, with a search for lower electronic states, 2 runs (90 to 106 atoms): 29 to 58 s each on 16 vCPUs (AMD EPYC).", "rev-vdW-DF2 force constants of an adsorbate by finite differences in the DFT code, 3 runs (106 atoms): 554 to 993 s each on 16 vCPUs (AMD EPYC)."]}